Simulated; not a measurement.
{"material": "amorphous Ni₅₃Fe₁₇Co₁₆B₁₄", "nominal_atomic_percent": {"B": 14.0, "Co": 16.0, "Fe": 17.0, "Ni": 53.0}, "how_its_cells_were_made": "The learned potential PET-OMat-S 1.0 cooled 4 melts of about 100 atoms (starting temperature 2700 to 3000 K) at 74 to 81 K/ps, with its pressure corrected to DFT's, to 45% of their starting temperature, and then to 300 K in a few ps. VASP, in r²SCAN at one k-point, with collinear spin from a ferromagnetic start, then relaxed each glass's atoms and volume at 0 K. So fast a quench leaves more disorder than a real glass has, and the composition may really crystallise or unmix.", "cell": "Number 1 of 4. One cell's values scatter about the glass's.", "atoms_in_the_cell": {"B": 14, "Co": 16, "Fe": 17, "Ni": 53}, "structure": {"method": "A learned potential's quench, relaxed in r²SCAN by VASP.", "cubic_cell_side_angstrom": 10.089, "positions_angstrom": {"B": [[7.06, 9.91, 1.2], [5.23, 8.9, 8.78], [0.11, 3.34, 5.13], [5.99, 0.07, 5.24], [1.23, 5.8, 7.07], [10.0, 6.71, 0.62], [2.16, 8.58, 4.95], [5.89, 6.68, 1.8], [2.69, 6.73, 9.57], [2.07, 0.06, 0.12], [4.47, 2.66, 4.85], [8.06, 5.03, 6.88], [2.25, 5.26, 3.94], [4.76, 5.19, 1.82]], "Co": [[2.36, 8.03, 2.91], [1.85, 3.31, 8.7], [9.57, 3.25, 9.37], [1.62, 4.47, 5.65], [5.35, 3.9, 3.47], [8.71, 6.01, 3.02], [4.3, 1.84, 2.83], [9.35, 4.84, 1.12], [8.74, 0.29, 2.33], [0.53, 1.27, 9.94], [1.79, 1.94, 2.26], [1.28, 3.68, 0.86], [1.52, 5.95, 1.8], [3.55, 9.72, 1.54], [5.93, 0.1, 3.05], [4.48, 6.97, 8.49]], "Fe": [[9.11, 9.31, 0.28], [0.66, 9.53, 8.25], [7.88, 6.76, 0.75], [3.25, 4.8, 0.11], [2.73, 0.19, 3.64], [4.95, 6.7, 6.12], [2.35, 2.55, 4.49], [7.36, 3.71, 0.05], [8.78, 7.78, 4.67], [0.64, 2.12, 7.01], [7.99, 0.27, 4.46], [6.84, 2.1, 2.13], [8.25, 8.85, 7.09], [6.87, 7.31, 8.49], [4.07, 4.61, 5.39], [8.21, 3.51, 3.54], [3.14, 2.67, 6.78]], "Ni": [[6.24, 2.09, 8.94], [9.84, 7.92, 2.22], [1.01, 9.93, 1.81], [1.4, 8.05, 0.34], [8.55, 2.46, 5.7], [5.07, 3.32, 0.98], [3.36, 8.92, 9.36], [7.26, 6.68, 6.18], [5.69, 8.88, 6.86], [4.26, 0.83, 5.53], [7.42, 8.27, 2.49], [4.67, 0.65, 8.07], [4.13, 8.58, 4.79], [5.96, 5.06, 7.68], [0.63, 4.14, 3.29], [0.44, 9.34, 4.04], [9.95, 4.3, 7.28], [8.34, 5.39, 8.84], [0.76, 6.66, 4.16], [6.96, 0.93, 6.78], [6.54, 8.4, 4.69], [6.35, 6.22, 3.86], [9.42, 7.57, 8.98], [9.5, 6.59, 6.95], [9.48, 2.5, 1.77], [7.74, 3.26, 7.71], [9.12, 5.07, 5.13], [2.6, 6.73, 5.68], [6.75, 4.35, 5.43], [6.97, 9.81, 8.99], [0.1, 1.66, 4.0], [9.61, 0.28, 6.05], [4.97, 8.14, 2.75], [3.92, 6.13, 3.45], [3.14, 1.94, 0.32], [6.88, 4.84, 1.98], [1.85, 0.45, 5.86], [3.09, 4.05, 2.48], [5.46, 2.81, 6.7], [8.08, 1.4, 0.25], [4.35, 3.37, 8.72], [3.21, 8.96, 6.94], [0.89, 5.58, 9.31], [5.88, 8.35, 0.51], [2.41, 0.95, 8.33], [3.82, 6.99, 1.05], [3.07, 5.2, 7.65], [6.35, 2.01, 4.59], [5.38, 0.77, 0.61], [8.9, 1.07, 8.17], [0.67, 8.32, 6.16], [5.73, 5.64, 10.07], [1.83, 7.39, 8.01]]}}, "density": {"method": "The volume that VASP's r²SCAN gave after the learned potential's quench.", "known_error": "Against 31 measured amorphous metals it was 3% high on average, and its root-mean-square error in a change was 9%.", "g_per_cm3": 8.33}}